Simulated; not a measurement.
{"formula": "ScMn4P2", "space_group": "P4_2/mnm", "property": "plasma frequency and Fermi velocity", "method": {"name": "r²SCAN", "program": "The DFT code and BoltzTraP2 26.3.1", "known_error": "In our tests on 28 metals, its plasma frequencies missed the measured ones by 13% in the median and were mostly too high, most of all in the magnets Fe and FeSn, at 1.7 and 2.6 times the measured."}, "notes": ["BoltzTraP2 interpolated the bands from 1225 irreducible k-points. The sums over the Fermi surface are at 300 K, without spin–orbit coupling. The plasma frequency is Drude's, unscreened. All electrons are taken to have one mean free path λ, which isn't calculated. Correlations that make electrons heavier are left out.", "These are the figures of the magnetic order that is given, and can change much with that order.", "The remaining notes are on the crystal's structure and ground state.", "r²SCAN can give a metal moments that are too large, or that the real one lacks, and can choose the wrong order."], "structure": {"cell": {"a": 7.141, "c": 3.716}, "sites": [["Sc", "2a", 0, 0, 0], ["Mn", "8i", 0.1577, 0.5899, 0], ["P", "4f", 0.2938, 0.2938, 0]], "relaxed_in": "r²SCAN", "starting_structure": "a calculated one, made by putting other elements into a structure from the Materials Project or the Crystallography Open Database and relaxing it with the learned potential PET-OMat"}, "values": {"plasma_frequency_eV": 1.96, "rms_fermi_velocity_1e5_m_per_s": 2.02, "resistivity_times_mean_free_path_1e-16_ohm_m2": 28.3, "lowest_plasma_frequency_eV": 1.7, "highest_plasma_frequency_eV": 2.08, "resistivity_times_mean_free_path_along_best_axis_1e-16_ohm_m2": 25.2, "resistivity_times_mean_free_path_along_worst_axis_1e-16_ohm_m2": 37.5}, "ground_state": {"method": "r²SCAN", "program": "dft", "energy_above_hull_meV_per_atom": 40, "magnetic_order": "antiferromagnetic"}, "notes_on_the_results": {"notes": ["The plasma frequency is 2.08 eV in the ab plane and 1.70 along c, with a root mean square of 1.96. On their own k-mesh, these sums have 0.49 states per eV and atom at the Fermi level.", "The resistivity times λ is 25.2 × 10⁻¹⁶ Ω m² in the ab plane and 37.5 along c, with a harmonic mean of 28.3."]}, "run_times": {"this_property": ["r²SCAN single point with band energies, 9 runs (14 atoms, 448 k-points, spin-polarised): from 22 s (bands at 81 k-points) to 84 s (bands at 409 k-points) on 16 vCPUs (AMD EPYC), summing to 6.7 min.", "BoltzTraP2, band interpolation and Boltzmann transport, 4 runs (14 atoms, 14 bands): from 5 s (81 irreducible k-points) to 14 s (1,225 irreducible k-points) on 4 vCPUs (AMD EPYC), summing to 30 s.", "Together these used 1.8 vCPU-hours."]}}